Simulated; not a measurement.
{"formula": "AuAsS4", "space_group": "P-1", "property": "Mössbauer parameters", "of": {"nucleus": "197Au"}, "method": {"name": "r²SCAN+rVV10", "program": "dft", "known_error": "Those of linear gold(I) were 11 to 38% too small, and those of square-planar gold(III) up to 1.9 mm/s off, most of all where the measured one is near zero."}, "notes": ["Spin–orbit coupling is left out, which can move the gradients at and beside Au. In our tests it moved some heavy elements' by next to nothing, and Bi's in Bi₂Se₃ by over half.", "The remaining notes are on the crystal's structure and ground state.", "The gap in r²SCAN+rVV10 is typically 20 to 30% too narrow, by our tests."], "caution": "The crystal's structure or ground state is in some doubt; see the notes after the results.", "values": {"sites": {"Au1": {"isomer_shift_mm_per_s": null, "quadrupole_splitting_mm_per_s": 1.58, "Vzz_1e21_V_per_m2": 14.8, "asymmetry": 0.16, "Vzz_axis": "at 89° to its shortest bond (to S)"}, "Au2": {"isomer_shift_mm_per_s": null, "quadrupole_splitting_mm_per_s": 1.41, "Vzz_1e21_V_per_m2": 13.2, "asymmetry": 0.24, "Vzz_axis": "at 87° to its shortest bond (to S)"}}}, "structure": {"cell": {"a": 5.784, "b": 7.129, "c": 7.986, "alpha": 77.35, "beta": 90.83, "gamma": 80.56}, "sites": [["Au", "1a", 0, 0, 0], ["Au", "1h", 0.5, 0.5, 0.5], ["As", "2i", 0.2186, 0.7371, 0.7477], ["S", "2i", 0.1064, 0.2509, 0.1194], ["S", "2i", 0.1883, 0.7654, 0.4708], ["S", "2i", 0.3332, 0.9794, 0.833], ["S", "2i", 0.4632, 0.4594, 0.7987]], "relaxed_in": "r²SCAN+rVV10", "starting_structure": "a calculated one from the Alexandria database"}, "ground_state": {"method": "r²SCAN+rVV10", "program": "dft", "energy_above_hull_meV_per_atom": 110, "magnetic_order": "none"}, "notes_on_the_results": {"notes": ["The parameters are for atoms at rest. Velocities are for the γ ray of 77.3 keV. The splitting has the sign of eQVzz, for the ground level's tabulated quadrupole moment Q of +547 mb (Stone, IAEA, INDC(NDS)-0833, 2021). A site's number counts its element's sites in the structure's order.", "At Au1 the isomer shift comes out as +1.89 mm/s.", "At Au2 the isomer shift comes out as +1.80 mm/s.", "By Löwdin's projections in the DFT code, Au1's d orbitals hold 9.36 electrons, and dxy + dx²−y² − (dxz + dyz)/2 − dz² is −0.48, with z along the axis of Vzz; Au2's d orbitals hold 9.36 electrons, and dxy + dx²−y² − (dxz + dyz)/2 − dz² is −0.49, with z along the axis of Vzz. These counts move charge from anions to cations, so they compare only between sites with like neighbours, and to about 0.03 electron. A positive imbalance makes Vzz more positive, but uneven p orbitals, which aren't counted, often outweigh it.", "The isomer shift is against a source in Pt, from the density at the nucleus by a straight line that is fitted to the measured shifts of 12 sites. It misses those by nearly a fifth of their range, so the shift isn't given as a value.", "The remaining notes are on the crystal's structure and ground state.", "The crystal's relaxation moved far from the starting structure."]}, "run_times": {"this_property": ["r²SCAN+rVV10 single point with electric field gradients (12 atoms, 140 k-points): 50 s on 4 vCPUs (Intel Xeon).", "r²SCAN+rVV10 single point (12 atoms, 140 k-points): 18 s on 16 vCPUs (AMD EPYC).", "Together these used 8.1 vCPU-minutes."]}}